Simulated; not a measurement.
{"formula": "K4AuICl2", "space_group": "P2/m", "property": "spin–orbit splittings at the band edges", "method": {"name": "r²SCAN with spin–orbit coupling", "program": "dft", "known_error": "In our tests on 11 semiconductors with no atom heavier than tellurium, r²SCAN's split-off energies were typically 5% under the measured ones (in Carrier and Wei, arXiv:cond-mat/0403409), while its gaps are usually too narrow, and its spin splittings have had only one test against measurement (Sakano et al., arXiv:1205.3005)."}, "notes": ["The bands, and so the gap, were made self-consistent with spin–orbit coupling, with no atom moved.", "The crystal has an inversion, which with time reversal keeps every level twofold, so no band's spins are split.", "Coordinates of k are in the reciprocal axes of the conventional cell.", "The remaining notes are on the crystal's structure and ground state.", "In our tests on compounds of Rh, Ir, Pd, Pt or Au with oxygen or a halogen, the gap in r²SCAN+rVV10 was typically 30 to 50% narrower than HSE06's, which may itself be too wide.", "With spin–orbit coupling a gap in r²SCAN+rVV10 is usually too narrow, so it needn't be nearer the real one than the gap without."], "values": {"r²SCAN_gap_without_the_coupling_eV": 3.46, "r²SCAN_gap_with_the_coupling_eV": 3.33, "valence_top_at": "zone-boundary point k = (0, 0.5, 0)", "conduction_bottom_at": "zone-boundary point k = (0, 0.5, 0)", "valence_spin_splitting_meV": 0, "valence_spin_splitting_coefficient_α_eV_Å": 0, "conduction_spin_splitting_meV": 0, "conduction_spin_splitting_coefficient_α_eV_Å": 0}, "structure": {"cell": {"a": 7.924, "b": 4.581, "c": 8.078, "beta": 109.14}, "sites": [["K", "2m", 0.2351, 0, 0.7235], ["K", "2n", 0.2511, 0.5, 0.2713], ["Au", "1a", 0, 0, 0], ["I", "1e", 0.5, 0.5, 0], ["Cl", "1f", 0, 0.5, 0.5], ["Cl", "1g", 0.5, 0, 0.5]], "relaxed_in": "r²SCAN+rVV10", "starting_structure": "a calculated one from the Alexandria database"}, "ground_state": {"method": "r²SCAN+rVV10", "program": "dft", "energy_above_hull_meV_per_atom": 51, "magnetic_order": "none"}, "notes_on_the_results": {"notes": ["Without the coupling, neither edge is a threefold level that lies clear of the other bands, so no split-off energy is given."]}, "run_times": {"this_property": ["r²SCAN single point, 2 runs (8 atoms): 10 s (32 k-points) and 13 s (128 k-points) on 4 vCPUs.", "r²SCAN single point with band energies, 2 runs (8 atoms, 32 k-points): 22 s (bands at 96 k-points) and 29 s (bands at 34 k-points) on 4 vCPUs (Intel Xeon).", "r²SCAN+SOC single point with band energies (8 atoms, 32 k-points, with a search for the band edges over many further k-points): 10 s on 16 vCPUs (Intel Xeon).", "Together these used 7.6 vCPU-minutes."]}}